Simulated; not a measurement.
{"formula": "Mg5Pd6Zn", "space_group": "Immm", "property": "electric field gradients and quadrupole couplings", "method": {"name": "r²SCAN", "program": "our DFT code", "known_error": "In our tests on 74 crystals, 83 quadrupole couplings of various elements lay typically 10% from the measured ones, and within 25% four times in five, though small ones can be far off."}, "notes": ["The gradients are for atoms at rest. Vzz is the tensor's principal value of largest size. A coupling is the size of eQVzz/h, for the isotope's tabulated quadrupole moment Q (Stone, IAEA, INDC(NDS)-0833, 2021). A site's number counts its element's sites in the structure's order."], "caution": "Some of these results are doubtful; see the notes after them.", "values": {"sites": {"Mg1": {"Vzz_1e21_V_per_m2": 0.26, "asymmetry": 0.09, "isotope": "25Mg", "quadrupole_coupling_size_MHz": 1.27, "highest_NQR_line_MHz": 0.38}, "Mg2": {"Vzz_1e21_V_per_m2": -0.02}, "Mg3": {"Vzz_1e21_V_per_m2": -0.08, "asymmetry": 0.97, "isotope": "25Mg", "quadrupole_coupling_size_MHz": 0.404, "highest_NQR_line_MHz": 0.107}, "Pd1": {"Vzz_1e21_V_per_m2": -1.7, "asymmetry": 0.65, "isotope": "105Pd", "quadrupole_coupling_size_MHz": 27.1, "highest_NQR_line_MHz": 7.6}, "Pd2": {"Vzz_1e21_V_per_m2": -1.72, "asymmetry": 0.17, "isotope": "105Pd", "quadrupole_coupling_size_MHz": 27.5, "highest_NQR_line_MHz": 8.21}, "Zn": {"Vzz_1e21_V_per_m2": -0.49, "asymmetry": 0.51, "Vzz_axis": "along c", "isotope": "67Zn", "quadrupole_coupling_size_MHz": 1.43, "highest_NQR_line_MHz": 0.411}}}, "structure": {"cell": {"a": 4.439, "b": 6.216, "c": 13.322}, "sites": [["Mg", "2a", 0, 0, 0], ["Mg", "4i", 0, 0, 0.3316], ["Mg", "4j", 0.5, 0, 0.1659], ["Pd", "4h", 0, 0.2423, 0.5], ["Pd", "8l", 0, 0.2542, 0.1639], ["Zn", "2d", 0.5, 0, 0.5]], "relaxed_in": "r²SCAN", "starting_structure": "a calculated one from the Alexandria database"}, "ground_state": {"method": "r²SCAN", "program": "our DFT code", "energy_above_hull_meV_per_atom": 5, "magnetic_order": "none"}, "notes_on_the_results": {"notes": ["At Zn, a coarser mesh of k-points changes the gradient by 15%.", "The gradient at Pd1 and Pd2 is what is left of large parts that cancel. In our repeats of gradients over 0.3 × 10²¹ V/m² that passed our other checks, our DFT code's and VASP's sizes differed by over a quarter at 3 of 36 sites of Pd and 12 of 55 of Pt.", "At Mg1, Mg2, Mg3, Pd1 and Pd2, a coarser mesh of k-points may change the gradient by up to a quarter, or by 0.04 × 10²¹ V/m² where it is small.", "At Mg2 the asymmetry comes out as 0.79, and 25Mg's coupling and highest NQR line as 0.074 and 0.02 MHz. Only Vzz is given as a value, and it shows only that the gradient is near zero, since in a metal so small a one may be mostly the k-mesh's noise.", "Where the asymmetry is near 1, Vzz's sign and axis say little."]}, "run_times": {"this_property": ["Our DFT code, r²SCAN single point with electric field gradients (12 atoms, 1,080 k-points): 19 s on 16 vCPUs (AMD EPYC).", "Our DFT code, r²SCAN single point with electric field gradients (12 atoms, 480 k-points): 33 s on 4 vCPUs (AMD EPYC).", "Together these used 7.3 vCPU-minutes."]}}